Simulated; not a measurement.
{"formula": "Ba2PdIrO6", "space_group": "C2/m", "property": "Bader charges", "method": {"name": "r²SCAN, with Bader's analysis of the density", "program": "our DFT code", "known_error": "In our tests on over 100 crystals, our DFT code's and VASP's mean charges of an element differed by 0.01 e in the median, and by about 0.3 e at most, in perchlorates, where our DFT code's match a calculation with all the electrons."}, "notes": ["A Bader charge is not an oxidation state: in a salt it's usually smaller, and in an alloy it also counts how the atoms share the space.", "Our own script averages the atoms' charges, and gives any maximum of the density on a bond between two like atoms of a non-metal or metalloid to those atoms.", "The values leave out spin–orbit coupling.", "The remaining notes are on the crystal's structure and ground state.", "The ground state's two gaps alone don't show whether spin–orbit coupling has inverted the bands.", "With spin–orbit coupling a gap in r²SCAN is usually too narrow, unless the bands are inverted, so it needn't be nearer the real one than the gap without.", "The magnetic orders were compared without spin–orbit coupling, which is strong on Ir, and can change which is lowest.", "r²SCAN can choose the wrong magnetic order, or give one to a crystal that really has none."], "caution": "The crystal's structure or ground state is in some doubt; see the notes after the results.", "structure": {"cell": {"a": 9.988, "b": 5.729, "c": 5.319, "beta": 99.67}, "sites": [["Ba", "4i", 0.333, 0, 0.2556], ["Pd", "2a", 0, 0, 0], ["Ir", "2c", 0, 0, 0.5], ["O", "4i", 0.1547, 0, 0.7958], ["O", "8j", 0.079, 0.2303, 0.281]], "relaxed_in": "r²SCAN", "starting_structure": "a calculated one from the Alexandria database"}, "values": {"mean_charges_e": {"Ba": 1.64, "Pd": 1.28, "Ir": 1.7, "O": -1.04}, "mean_basin_volumes_Å3": {"Ba": 23.6, "Pd": 11.4, "Ir": 11.9, "O": 13.3}}, "ground_state": {"method": "r²SCAN", "program": "our DFT code", "energy_above_hull_meV_per_atom": 72, "magnetic_order": "antiferromagnetic", "kind_of_order_is_decided_in_this_method": false}, "notes_on_the_results": {"notes": ["The remaining notes are on the crystal's structure and ground state.", "The crystal's relaxation began in space group P-3m1 with 10 atoms in the primitive cell, and didn't keep that symmetry.", "The magnetic order is undecided, since the lowest states are too close to rank with confidence.", "Without a U, the gap in r²SCAN of a compound with moments on an open d shell can be several times too narrow."]}, "run_times": {"this_property": ["Our DFT code, r²SCAN single point with Bader charges (20 atoms, 500 k-points, spin-polarised): 2.0 min on 16 vCPUs (AMD EPYC)."]}}